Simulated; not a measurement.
{"subject": "A step of wet etching: the Si–N bond of Si(NH₂)₃–NH₂, attacked in water by H₂SO₄, with 3 further water molecules", "context": "The cluster is a free molecule that stands for one site of silicon nitride, with no lattice to hold it. The etchant is met in hot sulfuric acid. Clusters and etchants are crossed systematically, so this needn't be a workable etch, and one step's rate isn't a film's etch rate.", "cluster_smiles": "N[Si:1](N)(N)[NH2:2]", "etchant_smiles": "[OH:3]S(O)(=O)=O", "numbered_atoms": "1 is the centre, 2 leaves it, and 3 or an atom like it attacks. Protons on N, O, S and halogens are free to move, so the names are of the starting forms.", "total_charge": 0, "method": {"search": "A learned potential (OrbMol-v2), with a correction for the solvent that we fitted to DFT, searched at random for the complexes, intermediates and saddles, with protons passing directly or by way of the other molecules. It kept only paths on which the named etchant breaks the named bond, though a water may bind the centre too, and which leave the cluster's other bonds whole. So an attack by another of the molecules, on another bond or on a capping group may be faster. Most of that search ran on a quicker network that we taught to copy the potential, which then refined the lowest. All structures are closed shells, so no path by way of radicals, or of the solid's own electrons and holes, was searched.", "structures_and_vibrations": "B3LYP-D4 in PySCF, in a C-PCM continuum of water with SMD's radii (but at least 2 Å for metals), then converged the lowest candidates, followed each saddle downhill to both its ends by relaxations in short steps, and gave the vibrations, by differences of its forces. Its basis is def2-SVP on H to F, and def2-TZVP on heavier atoms without the main groups' f functions, with diffuse functions on N, chalcogens and halogens. Every structure, vibration and energy here is from DFT or beyond. ", "energies": "Final energies are single points by PySCF, in the def2-TZVPD basis with density fitting, in SMD's continuum of water at 25 °C, with SMD18's radii for Br and I and at least 2 Å for each metal. Elements past Kr have def2's scalar-relativistic core potentials, and there is no other relativity, no spin–orbit coupling and no counterpoise correction. The second continuum is C-PCM, with 1.2 times the van der Waals radii (1.32 Å for H, and at least 2.4 Å for metals) and no surface tensions. The values in a vacuum are on the same structures. There most ions with two or more negative charges don't bind their last electrons, which only the basis holds in. CCSD(T) is a composite estimate of its basis limit in a vacuum, with ωB97M-V's solvation energy added: Hartree–Fock in quadruple zeta, MP2's correlation extrapolated from triple and quadruple zeta (both by PySCF), and Psi4's DLPNO-CCSD(T) less its local MP2 in triple zeta, with its normal cut-offs, but for a tight one on pairs and looser ones on triples. The bases are jun-cc-pV(n+d)Z for H, B to F and Al to Cl, cc-pwCVnZ for the d block, and aug-cc-pwCVnZ less its highest diffuse shell for the heavier p block, with core potentials from Cu on. The d block's outer cores and the heavier p block's d shells are correlated, and other cores are frozen. On 14 small reactions of ours, the local approximation was 0.014 eV (0.6% of their mean size) from canonical CCSD(T) on average, and at most 0.04 eV (3%), and bound every complex a little too weakly.", "charges_and_bond_orders": "Charges, Wiberg's bond orders (both in intrinsic atomic orbitals) and frontier levels are ωB97M-V's in SMD. Atoms are numbered by their lines in that point's own structure, and angles are in degrees.", "free_energies": "A free energy adds to each method's energy the zero-point and thermal terms of a rigid rotor and harmonic oscillator, with Grimme's free-rotor entropy for soft modes, at 1 mol/L. Each state is the lowest arrangement that was found for it, with no symmetry number or entropy of conformers, so values are for one bond. Changes of conformer and of hydrogen bonds, the moves of protons away from an intermediate's centre or within the reactants' and products' complexes, and a metal's uptake of water are all taken to be fast.", "barriers_and_rates": "The barrier is the largest rise in free energy along the path, from the separate reactants, their complex, or any intermediate that is reached before that rise's top. B3LYP-D4, with estimated thermal terms, judges which minima off the path are so reached. But where such a minimum seemed deep enough to raise the barrier, and its way in lay within about 30 kJ/mol of that top, ωB97M-V at 25 °C settles it for all methods. Every method's barrier is along the path that is lowest by ωB97M-V, which needn't be its own lowest. Rates are Eyring's, with no tunnelling or recrossing. The continuum is that of pure water at 25 °C at every temperature, which is a rough stand-in for a hot or concentrated bath, and its own entropy is counted in the energy. Bringing molecules together costs a gas's entropy here, so a barrier from the separate reactants probably grows too fast with temperature, by roughly 15 kJ/mol in 100 K, and these rates give no reliable activation energy."}, "known_errors": "These calculations missed their check against measurements, in every method. On 31 measured rates of molecules in water, ωB97M-V's barriers are 13 kJ/mol (17%) off on average, which is over a hundredfold in rate. It orders 49 of 53 clearly different pairs of molecules' rates rightly, but its differences are about as far off as the measured ones are large. Against 19 etch rates of Si, Ge and their compounds, each taken as one site's barrier, it's 27 kJ/mol (30%) off, and orders only 16 of 21 clear pairs rightly, so it doesn't predict selectivities. Its 22 activation energies are 30 kJ/mol (51%) too low on average. No molecule tested an oxidation, fluoride's attack on Si, or any bond of Si or Ge but Si–O, and nothing tested HfO₂, ZrO₂, a low-k film or any III–V compound but AlN. For Si–N bonds, ωB97M-V's barriers are 38 kJ/mol (40%) too low on average against six etch rates of silicon nitride, and they wrongly make it faster than silica in dilute HF. In our own tests, three new searches in place of the one, with an earlier and less thorough way of following them up, moved 102 barriers by 4 kJ/mol (6%) on average, 13 of them by over 10, and by at most 26. Converging and vibrating the structures again in a triple-zeta basis on every atom moved 21 smaller cases' barriers by 1.2 kJ/mol (1.4%) on average, and by at most 4. The forces leave out the grid's response. Adding it, on a finer grid, moved 34 structures' free energies by 0.3 kJ/mol on average (0.4% of a typical barrier), and by at most 3.", "separate_reactants": {"about": "The zero of every level is the cluster alone at 1 mol/L, and the etchant together with its waters at 1 mol/L, each in the continuum. That leaves out the coming together of HSO₄⁻ and H₃O⁺ from a dilute bath, whose free energy is +21 kJ/mol by ωB97M-V at 1 mol/L, from three waters round each.", "cluster": {"centre": "Si2", "centre's_charge": 1.73, "centre's_neighbours": [{"atoms": "Si2–N5", "group": "NH₂, which leaves", "length_ang": 1.724, "bond_order": 0.8, "charge": -1.06, "hydrogen_bonds_accepted": 0}, {"atoms": "Si2–N1", "group": "NH₂", "length_ang": 1.724, "bond_order": 0.8, "charge": -1.06, "hydrogen_bonds_accepted": 0, "angle_from_the_leaving_atom": 103}, {"atoms": "Si2–N3", "group": "NH₂", "length_ang": 1.724, "bond_order": 0.8, "charge": -1.06, "hydrogen_bonds_accepted": 0, "angle_from_the_leaving_atom": 103}, {"atoms": "Si2–N4", "group": "NH₂", "length_ang": 1.724, "bond_order": 0.8, "charge": -1.06, "hydrogen_bonds_accepted": 0, "angle_from_the_leaving_atom": 123}], "highest_filled_eV": -9.204, "lowest_empty_eV": 0.841}, "etchant_with_its_waters": {"molecules": "HSO₄⁻ + H₃O⁺ + 2 H₂O", "highest_filled_eV": -10.471, "imaginary_modes_counted_as_real_per_cm": ["7i"]}}, "mechanism": "associative: the centre takes a new group, and the bond breaks afterwards", "lowest_path_found": [{"point": "the reactants' complex", "molecules": "SiH₁₀N₄²⁺ + SO₄²⁻ + 3 H₂O", "free_energy_at_25_C_kJ_per_mol": {"ωB97M-V": -46.7, "PBE0-D3(BJ)": -57.8, "r²SCAN-D4": -52.8, "LC-ωPBE-D3(BJ)": -54.7, "ωB97M-V in C-PCM": -47.0}, "energy_without_thermal_terms_by_ωB97M-V_kJ_per_mol": -115.2, "centre": "Si2", "centre's_charge": 1.81, "centre's_neighbours": [{"atoms": "Si2–N5", "group": "NH₃, which leaves", "length_ang": 1.809, "bond_order": 0.59, "charge": -0.82, "hydrogen_bonds_accepted": 0}, {"atoms": "Si2–N1", "group": "NH₂", "length_ang": 1.67, "bond_order": 0.94, "charge": -1.04, "hydrogen_bonds_accepted": 0, "angle_from_the_leaving_atom": 117}, {"atoms": "Si2–N3", "group": "NH₃", "length_ang": 1.808, "bond_order": 0.6, "charge": -0.82, "hydrogen_bonds_accepted": 0, "angle_from_the_leaving_atom": 100}, {"atoms": "Si2–N4", "group": "NH₂", "length_ang": 1.67, "bond_order": 0.94, "charge": -1.04, "hydrogen_bonds_accepted": 0, "angle_from_the_leaving_atom": 105}]}, {"point": "saddle 1", "what": "Between the two ends of its descents, Si2–O10 forms.", "unstable_mode_per_cm": "106i", "that_mode_mostly_changes": ["Si2–O10"], "free_energy_at_25_C_kJ_per_mol": {"ωB97M-V": -35.8, "PBE0-D3(BJ)": -34.9, "r²SCAN-D4": -33.6, "LC-ωPBE-D3(BJ)": -39.4, "ωB97M-V in C-PCM": -41.6}, "energy_without_thermal_terms_by_ωB97M-V_kJ_per_mol": -108.9, "centre": "Si2", "centre's_charge": 1.75, "centre's_neighbours": [{"atoms": "Si2–N5", "group": "NH₃, which leaves", "length_ang": 1.834, "bond_order": 0.58, "charge": -0.79, "hydrogen_bonds_accepted": 0}, {"atoms": "Si2–N1", "group": "NH₂", "length_ang": 1.722, "bond_order": 0.81, "charge": -1.06, "hydrogen_bonds_accepted": 0, "angle_from_the_leaving_atom": 97}, {"atoms": "Si2–N3", "group": "NH₃", "length_ang": 1.849, "bond_order": 0.55, "charge": -0.79, "hydrogen_bonds_accepted": 0, "angle_from_the_leaving_atom": 105}, {"atoms": "Si2–N4", "group": "NH₂", "length_ang": 1.679, "bond_order": 0.95, "charge": -1.01, "hydrogen_bonds_accepted": 0, "angle_from_the_leaving_atom": 126}, {"atoms": "Si2–O10", "group": "O(S)", "length_ang": 2.239, "bond_order": 0.24, "charge": -1.0, "hydrogen_bonds_accepted": 1, "angle_from_the_leaving_atom": 78}]}, {"point": "intermediate 1", "what": "an adduct", "molecules": "SiH₁₀N₄SO₄ + 3 H₂O", "free_energy_at_25_C_kJ_per_mol": {"ωB97M-V": -105.0, "PBE0-D3(BJ)": -104.0, "r²SCAN-D4": -104.9, "LC-ωPBE-D3(BJ)": -111.1, "ωB97M-V in C-PCM": -109.5}, "energy_without_thermal_terms_by_ωB97M-V_kJ_per_mol": -183.3, "note": "It's the same molecule as intermediate 6, but for its conformer and any protons away from the centre, with a like group named as the one that leaves. So no saddle need be crossed between them.", "centre": "Si2", "centre's_charge": 1.73, "centre's_neighbours": [{"atoms": "Si2–N5", "group": "NH₃, which leaves", "length_ang": 1.965, "bond_order": 0.45, "charge": -0.76, "hydrogen_bonds_accepted": 0}, {"atoms": "Si2–N1", "group": "NH₃", "length_ang": 1.939, "bond_order": 0.47, "charge": -0.77, "hydrogen_bonds_accepted": 0, "angle_from_the_leaving_atom": 175}, {"atoms": "Si2–N3", "group": "NH₂", "length_ang": 1.702, "bond_order": 0.87, "charge": -1.03, "hydrogen_bonds_accepted": 0, "angle_from_the_leaving_atom": 90}, {"atoms": "Si2–N4", "group": "NH₂", "length_ang": 1.727, "bond_order": 0.79, "charge": -1.01, "hydrogen_bonds_accepted": 1, "angle_from_the_leaving_atom": 91}, {"atoms": "Si2–O9", "group": "O(S)", "length_ang": 1.718, "bond_order": 0.58, "charge": -0.96, "hydrogen_bonds_accepted": 0, "angle_from_the_leaving_atom": 87}]}, {"point": "saddle 2", "what": "Between the two ends of its descents, Si2–N5 breaks.", "unstable_mode_per_cm": "81i", "that_mode_mostly_changes": ["Si2–N5"], "free_energy_at_25_C_kJ_per_mol": {"ωB97M-V": -62.5, "PBE0-D3(BJ)": -61.9, "r²SCAN-D4": -62.6, "LC-ωPBE-D3(BJ)": -62.8, "ωB97M-V in C-PCM": -72.0}, "energy_without_thermal_terms_by_ωB97M-V_kJ_per_mol": -118.8, "centre": "Si2", "centre's_charge": 1.82, "centre's_neighbours": [{"atoms": "Si2–N5", "group": "NH₃, which leaves", "length_ang": 3.124, "bond_order": 0.05, "charge": -0.88, "hydrogen_bonds_accepted": 1}, {"atoms": "Si2–N1", "group": "NH₂", "length_ang": 1.709, "bond_order": 0.82, "charge": -1.01, "hydrogen_bonds_accepted": 1, "angle_from_the_leaving_atom": 77}, {"atoms": "Si2–N3", "group": "NH₃", "length_ang": 1.814, "bond_order": 0.57, "charge": -0.8, "hydrogen_bonds_accepted": 0, "angle_from_the_leaving_atom": 70}, {"atoms": "Si2–N4", "group": "NH₂", "length_ang": 1.68, "bond_order": 0.88, "charge": -1.05, "hydrogen_bonds_accepted": 0, "angle_from_the_leaving_atom": 77}, {"atoms": "Si2–O10", "group": "O(S)", "length_ang": 1.662, "bond_order": 0.7, "charge": -0.94, "hydrogen_bonds_accepted": 0, "angle_from_the_leaving_atom": 174}]}, {"point": "the products' complex", "molecules": "SiH₉N₃SO₅ + NH₃ + 2 H₂O", "free_energy_at_25_C_kJ_per_mol": {"ωB97M-V": -146.9, "PBE0-D3(BJ)": -143.6, "r²SCAN-D4": -149.2, "LC-ωPBE-D3(BJ)": -150.1, "ωB97M-V in C-PCM": -156.3}, "energy_without_thermal_terms_by_ωB97M-V_kJ_per_mol": -219.7, "centre": "Si2", "centre's_charge": 1.78, "centre's_neighbours": [{"atoms": "Si2–N5", "group": "NH₃, which leaves", "length_ang": 3.874, "bond_order": 0, "charge": -0.83, "hydrogen_bonds_accepted": 1}, {"atoms": "Si2–N1", "group": "NH₃", "length_ang": 1.941, "bond_order": 0.46, "charge": -0.77, "hydrogen_bonds_accepted": 0}, {"atoms": "Si2–N3", "group": "NH₃", "length_ang": 1.953, "bond_order": 0.46, "charge": -0.77, "hydrogen_bonds_accepted": 0}, {"atoms": "Si2–N4", "group": "NH₂", "length_ang": 1.703, "bond_order": 0.85, "charge": -1.04, "hydrogen_bonds_accepted": 0}, {"atoms": "Si2–O8", "group": "O(S)", "length_ang": 1.72, "bond_order": 0.57, "charge": -0.96, "hydrogen_bonds_accepted": 0}, {"atoms": "Si2–O11", "group": "OH", "length_ang": 1.641, "bond_order": 0.77, "charge": -0.95, "hydrogen_bonds_accepted": 0}]}], "barrier": {"at_25_C_kJ_per_mol": {"ωB97M-V": 43.5, "PBE0-D3(BJ)": 42.1, "r²SCAN-D4": 42.3, "LC-ωPBE-D3(BJ)": 48.6, "ωB97M-V in C-PCM": 37.5}, "range_over_the_methods_kJ_per_mol": 11.1, "that_range_as_percent_of_ωB97M-V's_barrier": 26, "by_ωB97M-V_it_runs": "from intermediate 6, a side well that is reached more easily than that top, to saddle 2", "its_parts_by_ωB97M-V_kJ_per_mol": {"energy_in_a_vacuum": 42.3, "the_continuum": 22.0, "zero_point_energy": -14.9, "thermal_enthalpy": 3.4, "minus_T_times_entropy": -9.3}, "the_same_rise_by_the_structures'_B3LYP-D4_kJ_per_mol": 33.3}, "rates": [{"celsius": 25, "barrier_by_ωB97M-V_kJ_per_mol": 43.5, "log10_of_the_rate_per_second_with_1_mol_per_L_of_etchant_with_its_parts_together": {"ωB97M-V": 5.2, "PBE0-D3(BJ)": 5.4, "r²SCAN-D4": 5.4, "LC-ωPBE-D3(BJ)": 4.3, "ωB97M-V in C-PCM": 6.2}}, {"celsius": 80, "barrier_by_ωB97M-V_kJ_per_mol": 42.1, "log10_of_the_rate_per_second_with_1_mol_per_L_of_etchant_with_its_parts_together": {"ωB97M-V": 6.6, "PBE0-D3(BJ)": 6.9, "r²SCAN-D4": 6.8, "LC-ωPBE-D3(BJ)": 5.9, "ωB97M-V in C-PCM": 7.5}}, {"celsius": 160, "barrier_by_ωB97M-V_kJ_per_mol": 40.2, "log10_of_the_rate_per_second_with_1_mol_per_L_of_etchant_with_its_parts_together": {"ωB97M-V": 8.1, "PBE0-D3(BJ)": 8.3, "r²SCAN-D4": 8.3, "LC-ωPBE-D3(BJ)": 7.5, "ωB97M-V in C-PCM": 8.9}}], "another_path": {"mechanism": "associative: the centre takes a new group, and the bond breaks afterwards", "points": ["the reactants' complex", {"point": "saddle 3", "what": "Between the two ends of its descents, Si2–O11 forms.", "unstable_mode_per_cm": "72i", "that_mode_mostly_changes": ["Si2–O11"], "free_energy_at_25_C_kJ_per_mol": {"ωB97M-V": -32.7, "PBE0-D3(BJ)": -35.0, "r²SCAN-D4": -33.9, "LC-ωPBE-D3(BJ)": -37.5, "ωB97M-V in C-PCM": -30.5}, "energy_without_thermal_terms_by_ωB97M-V_kJ_per_mol": -106.1, "centre": "Si2", "centre's_charge": 1.79, "centre's_neighbours": [{"atoms": "Si2–N5", "group": "NH₃, which leaves", "length_ang": 1.827, "bond_order": 0.58, "charge": -0.8, "hydrogen_bonds_accepted": 0}, {"atoms": "Si2–N1", "group": "NH₂", "length_ang": 1.676, "bond_order": 0.93, "charge": -1.03, "hydrogen_bonds_accepted": 0, "angle_from_the_leaving_atom": 108}, {"atoms": "Si2–N3", "group": "NH₂", "length_ang": 1.675, "bond_order": 0.92, "charge": -1.04, "hydrogen_bonds_accepted": 0, "angle_from_the_leaving_atom": 116}, {"atoms": "Si2–N4", "group": "NH₃", "length_ang": 1.83, "bond_order": 0.59, "charge": -0.8, "hydrogen_bonds_accepted": 0, "angle_from_the_leaving_atom": 97}, {"atoms": "Si2–O11", "group": "OH₂", "length_ang": 2.824, "bond_order": 0.07, "charge": -0.81, "hydrogen_bonds_accepted": 0, "angle_from_the_leaving_atom": 70}]}, {"point": "intermediate 2", "what": "an adduct", "molecules": "SiH₁₂N₄O²⁺ + SO₄²⁻ + 2 H₂O", "free_energy_at_25_C_kJ_per_mol": {"ωB97M-V": -71.1, "PBE0-D3(BJ)": -76.1, "r²SCAN-D4": -78.7, "LC-ωPBE-D3(BJ)": -80.9, "ωB97M-V in C-PCM": -61.2}, "energy_without_thermal_terms_by_ωB97M-V_kJ_per_mol": -152.9, "centre": "Si2", "centre's_charge": 1.74, "centre's_neighbours": [{"atoms": "Si2–N5", "group": "NH₃, which leaves", "length_ang": 1.975, "bond_order": 0.45, "charge": -0.77, "hydrogen_bonds_accepted": 0}, {"atoms": "Si2–N1", "group": "NH₂", "length_ang": 1.7, "bond_order": 0.86, "charge": -1.03, "hydrogen_bonds_accepted": 0, "angle_from_the_leaving_atom": 90}, {"atoms": "Si2–N3", "group": "NH₂", "length_ang": 1.702, "bond_order": 0.86, "charge": -1.04, "hydrogen_bonds_accepted": 0, "angle_from_the_leaving_atom": 90}, {"atoms": "Si2–N4", "group": "NH₃", "length_ang": 1.869, "bond_order": 0.52, "charge": -0.8, "hydrogen_bonds_accepted": 0, "angle_from_the_leaving_atom": 89}, {"atoms": "Si2–O11", "group": "OH₂", "length_ang": 1.825, "bond_order": 0.47, "charge": -0.73, "hydrogen_bonds_accepted": 0, "angle_from_the_leaving_atom": 178}]}, {"point": "saddle 4", "what": "Between the two ends of its descents, H27 moves from O11 to O6.", "unstable_mode_per_cm": "715i", "that_mode_mostly_changes": ["O6–H27", "O11–H27"], "free_energy_at_25_C_kJ_per_mol": {"ωB97M-V": -82.1, "PBE0-D3(BJ)": -85.6, "r²SCAN-D4": -89.3, "LC-ωPBE-D3(BJ)": -91.5, "ωB97M-V in C-PCM": -82.8}, "energy_without_thermal_terms_by_ωB97M-V_kJ_per_mol": -145.2, "note": "By ωB97M-V, with the thermal terms, it lies under a neighbouring minimum, and so is no barrier from that side.", "centre": "Si2", "centre's_charge": 1.74, "centre's_neighbours": [{"atoms": "Si2–N5", "group": "NH₃, which leaves", "length_ang": 1.886, "bond_order": 0.5, "charge": -0.79, "hydrogen_bonds_accepted": 0}, {"atoms": "Si2–N1", "group": "NH₂", "length_ang": 1.703, "bond_order": 0.86, "charge": -1.03, "hydrogen_bonds_accepted": 0, "angle_from_the_leaving_atom": 113}, {"atoms": "Si2–N3", "group": "NH₂", "length_ang": 1.705, "bond_order": 0.86, "charge": -1.04, "hydrogen_bonds_accepted": 0, "angle_from_the_leaving_atom": 113}, {"atoms": "Si2–N4", "group": "NH₃", "length_ang": 1.995, "bond_order": 0.43, "charge": -0.77, "hydrogen_bonds_accepted": 0, "angle_from_the_leaving_atom": 88}, {"atoms": "Si2–O11", "group": "OH₂", "length_ang": 1.782, "bond_order": 0.52, "charge": -0.8, "hydrogen_bonds_accepted": 0, "angle_from_the_leaving_atom": 89}], "other_changing_bonds": [{"atoms": "O6–H27", "length_ang": 1.213, "bond_order": 0.42}, {"atoms": "O11–H27", "length_ang": 1.203, "bond_order": 0.42}], "other_imaginary_modes_counted_as_real_per_cm": ["94i"]}, {"point": "intermediate 3", "what": "an adduct", "molecules": "SiH₁₁N₄O⁺ + HSO₄⁻ + 2 H₂O", "free_energy_at_25_C_kJ_per_mol": {"ωB97M-V": -111.3, "PBE0-D3(BJ)": -114.6, "r²SCAN-D4": -118.5, "LC-ωPBE-D3(BJ)": -117.2, "ωB97M-V in C-PCM": -114.3}, "energy_without_thermal_terms_by_ωB97M-V_kJ_per_mol": -196.1, "centre": "Si2", "centre's_charge": 1.74, "centre's_neighbours": [{"atoms": "Si2–N5", "group": "NH₃, which leaves", "length_ang": 1.977, "bond_order": 0.44, "charge": -0.76, "hydrogen_bonds_accepted": 0}, {"atoms": "Si2–N1", "group": "NH₂", "length_ang": 1.712, "bond_order": 0.84, "charge": -1.04, "hydrogen_bonds_accepted": 0, "angle_from_the_leaving_atom": 90}, {"atoms": "Si2–N3", "group": "NH₂", "length_ang": 1.749, "bond_order": 0.74, "charge": -1.01, "hydrogen_bonds_accepted": 1, "angle_from_the_leaving_atom": 90}, {"atoms": "Si2–N4", "group": "NH₃", "length_ang": 1.961, "bond_order": 0.46, "charge": -0.77, "hydrogen_bonds_accepted": 0, "angle_from_the_leaving_atom": 180}, {"atoms": "Si2–O11", "group": "OH", "length_ang": 1.677, "bond_order": 0.69, "charge": -0.91, "hydrogen_bonds_accepted": 1, "angle_from_the_leaving_atom": 88}]}, {"point": "saddle 5", "what": "Between the two ends of its descents, H22 moves from O8 to N1.", "unstable_mode_per_cm": "363i", "that_mode_mostly_changes": ["N1–H22", "O8–H22"], "free_energy_at_25_C_kJ_per_mol": {"ωB97M-V": -83.0, "PBE0-D3(BJ)": -89.8, "r²SCAN-D4": -92.4, "LC-ωPBE-D3(BJ)": -91.2, "ωB97M-V in C-PCM": -82.3}, "energy_without_thermal_terms_by_ωB97M-V_kJ_per_mol": -157.4, "centre": "Si2", "centre's_charge": 1.76, "centre's_neighbours": [{"atoms": "Si2–N5", "group": "NH₃, which leaves", "length_ang": 2.061, "bond_order": 0.39, "charge": -0.78, "hydrogen_bonds_accepted": 0}, {"atoms": "Si2–N1", "group": "NH₂", "length_ang": 1.785, "bond_order": 0.68, "charge": -0.94, "hydrogen_bonds_accepted": 1, "angle_from_the_leaving_atom": 84}, {"atoms": "Si2–N3", "group": "NH₂", "length_ang": 1.698, "bond_order": 0.89, "charge": -1.02, "hydrogen_bonds_accepted": 0, "angle_from_the_leaving_atom": 87}, {"atoms": "Si2–N4", "group": "NH₃", "length_ang": 1.885, "bond_order": 0.51, "charge": -0.78, "hydrogen_bonds_accepted": 0, "angle_from_the_leaving_atom": 84}, {"atoms": "Si2–O11", "group": "OH", "length_ang": 1.692, "bond_order": 0.67, "charge": -0.96, "hydrogen_bonds_accepted": 0, "angle_from_the_leaving_atom": 176}], "other_changing_bonds": [{"atoms": "N1–H22", "length_ang": 1.429, "bond_order": 0.31}, {"atoms": "O8–H22", "length_ang": 1.118, "bond_order": 0.54}]}, {"point": "intermediate 4", "what": "an adduct", "molecules": "SiH₁₂N₄O²⁺ + SO₄²⁻ + 2 H₂O", "free_energy_at_25_C_kJ_per_mol": {"ωB97M-V": -124.4, "PBE0-D3(BJ)": -127.3, "r²SCAN-D4": -129.0, "LC-ωPBE-D3(BJ)": -133.3, "ωB97M-V in C-PCM": -121.3}, "energy_without_thermal_terms_by_ωB97M-V_kJ_per_mol": -213.1, "centre": "Si2", "centre's_charge": 1.76, "centre's_neighbours": [{"atoms": "Si2–N5", "group": "NH₃, which leaves", "length_ang": 1.948, "bond_order": 0.47, "charge": -0.77, "hydrogen_bonds_accepted": 0}, {"atoms": "Si2–N1", "group": "NH₃", "length_ang": 1.863, "bond_order": 0.54, "charge": -0.8, "hydrogen_bonds_accepted": 0, "angle_from_the_leaving_atom": 88}, {"atoms": "Si2–N3", "group": "NH₂", "length_ang": 1.692, "bond_order": 0.9, "charge": -1.03, "hydrogen_bonds_accepted": 0, "angle_from_the_leaving_atom": 92}, {"atoms": "Si2–N4", "group": "NH₃", "length_ang": 1.952, "bond_order": 0.47, "charge": -0.77, "hydrogen_bonds_accepted": 0, "angle_from_the_leaving_atom": 176}, {"atoms": "Si2–O11", "group": "OH", "length_ang": 1.641, "bond_order": 0.76, "charge": -0.94, "hydrogen_bonds_accepted": 0, "angle_from_the_leaving_atom": 88}]}, {"point": "saddle 6", "what": "Between the two ends of its descents, Si2–O8 forms.", "unstable_mode_per_cm": "54i", "that_mode_mostly_changes": ["Si2–O8"], "free_energy_at_25_C_kJ_per_mol": {"ωB97M-V": -88.4, "PBE0-D3(BJ)": -86.9, "r²SCAN-D4": -90.6, "LC-ωPBE-D3(BJ)": -95.2, "ωB97M-V in C-PCM": -85.4}, "energy_without_thermal_terms_by_ωB97M-V_kJ_per_mol": -171.2, "centre": "Si2", "centre's_charge": 1.77, "centre's_neighbours": [{"atoms": "Si2–N5", "group": "NH₃, which leaves", "length_ang": 1.939, "bond_order": 0.48, "charge": -0.77, "hydrogen_bonds_accepted": 0}, {"atoms": "Si2–N1", "group": "NH₃", "length_ang": 1.926, "bond_order": 0.49, "charge": -0.77, "hydrogen_bonds_accepted": 0, "angle_from_the_leaving_atom": 85}, {"atoms": "Si2–N3", "group": "NH₂", "length_ang": 1.697, "bond_order": 0.84, "charge": -1.05, "hydrogen_bonds_accepted": 0, "angle_from_the_leaving_atom": 95}, {"atoms": "Si2–N4", "group": "NH₃", "length_ang": 1.915, "bond_order": 0.5, "charge": -0.77, "hydrogen_bonds_accepted": 0, "angle_from_the_leaving_atom": 85}, {"atoms": "Si2–O8", "group": "O(S)", "length_ang": 2.771, "bond_order": 0.08, "charge": -1.06, "hydrogen_bonds_accepted": 0, "angle_from_the_leaving_atom": 69}, {"atoms": "Si2–O11", "group": "OH", "length_ang": 1.664, "bond_order": 0.73, "charge": -0.94, "hydrogen_bonds_accepted": 0, "angle_from_the_leaving_atom": 162}]}, {"point": "intermediate 5", "what": "an adduct", "molecules": "SiH₁₂N₄SO₅ + 2 H₂O", "free_energy_at_25_C_kJ_per_mol": {"ωB97M-V": -121.7, "PBE0-D3(BJ)": -122.3, "r²SCAN-D4": -123.9, "LC-ωPBE-D3(BJ)": -131.4, "ωB97M-V in C-PCM": -122.2}, "energy_without_thermal_terms_by_ωB97M-V_kJ_per_mol": -212.6, "centre": "Si2", "centre's_charge": 1.72, "centre's_neighbours": [{"atoms": "Si2–N5", "group": "NH₃, which leaves", "length_ang": 1.952, "bond_order": 0.48, "charge": -0.77, "hydrogen_bonds_accepted": 0}, {"atoms": "Si2–N1", "group": "NH₃", "length_ang": 1.964, "bond_order": 0.46, "charge": -0.76, "hydrogen_bonds_accepted": 0, "angle_from_the_leaving_atom": 88}, {"atoms": "Si2–N3", "group": "NH₃", "length_ang": 1.957, "bond_order": 0.46, "charge": -0.75, "hydrogen_bonds_accepted": 0, "angle_from_the_leaving_atom": 90}, {"atoms": "Si2–N4", "group": "NH₂", "length_ang": 1.802, "bond_order": 0.66, "charge": -1.0, "hydrogen_bonds_accepted": 1, "angle_from_the_leaving_atom": 89}, {"atoms": "Si2–O8", "group": "O(S)", "length_ang": 1.84, "bond_order": 0.49, "charge": -0.96, "hydrogen_bonds_accepted": 0, "angle_from_the_leaving_atom": 87}, {"atoms": "Si2–O11", "group": "OH", "length_ang": 1.717, "bond_order": 0.63, "charge": -0.95, "hydrogen_bonds_accepted": 0, "angle_from_the_leaving_atom": 177}]}, {"point": "saddle 7", "what": "Between the two ends of its descents, Si2–N5 breaks.", "unstable_mode_per_cm": "108i", "that_mode_mostly_changes": ["Si2–N5"], "free_energy_at_25_C_kJ_per_mol": {"ωB97M-V": -93.2, "PBE0-D3(BJ)": -88.5, "r²SCAN-D4": -93.3, "LC-ωPBE-D3(BJ)": -95.9, "ωB97M-V in C-PCM": -98.7}, "energy_without_thermal_terms_by_ωB97M-V_kJ_per_mol": -173.0, "centre": "Si2", "centre's_charge": 1.77, "centre's_neighbours": [{"atoms": "Si2–N5", "group": "NH₃, which leaves", "length_ang": 2.844, "bond_order": 0.1, "charge": -0.85, "hydrogen_bonds_accepted": 0}, {"atoms": "Si2–N1", "group": "NH₃", "length_ang": 1.945, "bond_order": 0.46, "charge": -0.77, "hydrogen_bonds_accepted": 0, "angle_from_the_leaving_atom": 84}, {"atoms": "Si2–N3", "group": "NH₂", "length_ang": 1.748, "bond_order": 0.74, "charge": -1.01, "hydrogen_bonds_accepted": 1, "angle_from_the_leaving_atom": 171}, {"atoms": "Si2–N4", "group": "NH₃", "length_ang": 1.895, "bond_order": 0.53, "charge": -0.76, "hydrogen_bonds_accepted": 0, "angle_from_the_leaving_atom": 70}, {"atoms": "Si2–O8", "group": "O(S)", "length_ang": 1.777, "bond_order": 0.55, "charge": -0.95, "hydrogen_bonds_accepted": 0, "angle_from_the_leaving_atom": 88}, {"atoms": "Si2–O11", "group": "OH", "length_ang": 1.663, "bond_order": 0.75, "charge": -0.92, "hydrogen_bonds_accepted": 0, "angle_from_the_leaving_atom": 74}]}, "the products' complex"], "barrier_at_25_C_kJ_per_mol": {"ωB97M-V": 36.0, "PBE0-D3(BJ)": 40.4, "r²SCAN-D4": 38.5, "LC-ωPBE-D3(BJ)": 38.1, "ωB97M-V in C-PCM": 35.9}}, "other_minima": [{"point": "intermediate 6", "what": "an adduct", "molecules": "SiH₁₀N₄SO₄ + 3 H₂O", "free_energy_at_25_C_kJ_per_mol": {"ωB97M-V": -105.9, "PBE0-D3(BJ)": -103.4, "r²SCAN-D4": -104.4, "LC-ωPBE-D3(BJ)": -111.3, "ωB97M-V in C-PCM": -109.0}, "energy_without_thermal_terms_by_ωB97M-V_kJ_per_mol": -183.1, "note": "It's the same molecule as intermediate 1, but for its conformer and any protons away from the centre, with a like group named as the one that leaves. So no saddle need be crossed between them.", "centre": "Si2", "centre's_charge": 1.73, "centre's_neighbours": [{"atoms": "Si2–N5", "group": "NH₂, which leaves", "length_ang": 1.726, "bond_order": 0.8, "charge": -1.01, "hydrogen_bonds_accepted": 1}, {"atoms": "Si2–N1", "group": "NH₃", "length_ang": 1.935, "bond_order": 0.47, "charge": -0.77, "hydrogen_bonds_accepted": 0, "angle_from_the_leaving_atom": 92}, {"atoms": "Si2–N3", "group": "NH₂", "length_ang": 1.703, "bond_order": 0.86, "charge": -1.03, "hydrogen_bonds_accepted": 0, "angle_from_the_leaving_atom": 130}, {"atoms": "Si2–N4", "group": "NH₃", "length_ang": 1.967, "bond_order": 0.45, "charge": -0.76, "hydrogen_bonds_accepted": 0, "angle_from_the_leaving_atom": 90}, {"atoms": "Si2–O10", "group": "O(S)", "length_ang": 1.719, "bond_order": 0.57, "charge": -0.96, "hydrogen_bonds_accepted": 0, "angle_from_the_leaving_atom": 110}]}], "net_reaction": {"about": "That bond's reaction with the neutral reagent, between separate molecules in the continuum with no explicit water, each at 1 mol/L but for water, which is pure. The form of N[Si](N)(N)OS(=O)(=O)O that is used has NH₃(Si) and O(S) in place of the named form's NH₂(Si) and OH(S), since none was found that is clearly lower by ωB97M-V. Against eight measured equilibria, ωB97M-V's net reactions are 28 kJ/mol (109%) too favourable for the four in which HF replaces a borate's OH, and 6 (47%) off on average for the rest.", "smiles": "N[Si](N)(N)N + O=S(=O)(O)O >> N + N[Si](N)(N)OS(=O)(=O)O", "free_energy_at_25_C_kJ_per_mol": {"ωB97M-V": -129.5, "PBE0-D3(BJ)": -130.3, "r²SCAN-D4": -133.1, "LC-ωPBE-D3(BJ)": -135.4, "CCSD(T)": -128.8, "ωB97M-V in C-PCM": -120.3}, "energy_without_thermal_terms_by_ωB97M-V_kJ_per_mol": -141.3}, "other_saddles_or_held_points": {"about": "These are the structures' own B3LYP-D4 energies, with no thermal terms, above the reactants' complex. None is on the paths above.", "list": [{"between": ["the reactants' complex", "intermediate 6"], "is_a_saddle": true, "energy_kJ_per_mol": 25.1, "changing_bonds_ang": ["Si–O 2.26"]}, {"between": ["intermediate 1", "an adduct"], "is_a_saddle": true, "energy_kJ_per_mol": 29.1, "changing_bonds_ang": ["Si–O 2.31"]}, {"between": ["intermediate 3", "an adduct"], "is_a_saddle": true, "energy_kJ_per_mol": 31.2, "changing_bonds_ang": ["Si–O 2.36", "O–H 1.55", "O–H 1.02"]}]}, "starts_in_the_search": 8280, "series": ["Si–NH₂, with NH₂ or OH on the centre, in which what changes is the number of OH groups on the centre", "Si–NH₂, with NH₂ or F on the centre, in which what changes is the number of F groups on the centre", "Si–NH₂, with NH₂ or NHSiH₃ on the centre, in which what changes is the number of NHSiH₃ groups on the centre", "Si(NH₂)₃ bound to N, in which what changes is the group that leaves", "Si(NH₂)₃–NH₂ with each etchant"], "structures_ang": {"the separate cluster": ["N -1.198 -1.166 0.421", "Si 0.000 -0.001 -0.001", "N 0.064 1.573 0.702", "N -0.334 0.322 -1.661", "N 1.466 -0.730 0.536", "H -1.166 -1.616 1.333", "H -2.162 -1.032 0.125", "H -0.646 2.262 0.464", "H 0.356 1.682 1.670", "H -0.529 -0.448 -2.296", "H 0.169 1.063 -2.143", "H 2.333 -0.197 0.517", "H 1.647 -1.711 0.332"], "the reactants' complex": ["N -2.589 0.954 1.663", "Si -1.665 1.124 0.282", "N -1.248 -0.566 -0.208", "N -2.361 2.087 -0.892", "N 0.000 1.798 0.495", "O 0.824 -0.905 -1.996", "S 1.941 0.104 -2.005", "O 2.684 0.019 -3.270", "O 1.331 1.460 -1.849", "O 2.836 -0.172 -0.848", "O 1.243 -3.234 -0.609", "O 0.136 -2.088 1.664", "O 1.883 0.054 1.672", "H -2.501 0.165 2.300", "H -3.109 1.729 2.070", "H -0.519 -0.632 -0.972", "H -2.078 -1.072 -0.543", "H -1.824 2.560 -1.616", "H -3.356 2.051 -1.104", "H 0.537 1.790 -0.425", "H -0.015 2.767 0.839", "H 0.606 1.246 1.148", "H -0.841 -1.144 0.583", "H 0.719 -3.922 -1.045", "H 1.124 -2.426 -1.168", "H 0.806 -1.387 1.830", "H 0.534 -2.622 0.936", "H 2.314 -0.045 0.782", "H 2.586 0.310 2.288"], "saddle 1": ["N 0.698 1.626 -2.643", "Si -0.037 0.706 -1.386", "N 1.099 -0.741 -1.203", "N -1.576 0.435 -2.000", "N 0.402 1.825 -0.001", "O -1.818 -0.766 2.557", "S -1.995 -0.008 1.299", "O -1.871 1.450 1.536", "O -3.269 -0.342 0.649", "O -0.851 -0.413 0.374", "O -0.647 -3.009 -0.475", "O 0.793 -1.029 3.327", "O 2.218 0.062 1.294", "H 1.606 2.066 -2.503", "H 0.609 1.314 -3.608", "H 1.755 -0.801 -1.990", "H 0.600 -1.648 -1.135", "H -2.315 -0.062 -1.515", "H -1.877 0.900 -2.852", "H 0.713 2.749 -0.317", "H -0.416 1.945 0.639", "H 1.158 1.403 0.582", "H 1.662 -0.651 -0.329", "H -0.923 -2.164 -0.056", "H -1.339 -3.202 -1.125", "H 0.889 -0.556 4.167", "H -0.161 -0.927 3.081", "H 3.144 0.170 1.557", "H 1.748 -0.332 2.076"], "intermediate 1": ["N -1.785 -0.008 -1.147", "Si -1.046 -0.388 0.605", "N -2.135 -1.678 0.826", "N -1.174 1.270 1.074", "N -0.166 -0.828 2.306", "O 2.435 -1.551 -1.168", "S 1.112 -1.983 -0.712", "O 1.168 -2.916 0.410", "O 0.473 -0.650 -0.153", "O 0.249 -2.435 -1.798", "O -0.158 2.031 -2.463", "O 1.134 2.580 -0.105", "O 3.319 0.850 -0.052", "H -2.769 0.277 -1.131", "H -1.253 0.739 -1.637", "H -2.166 -2.266 1.653", "H -2.862 -1.923 0.160", "H -1.847 1.868 0.597", "H -1.146 1.518 2.061", "H 0.606 -0.186 2.514", "H -0.788 -0.818 3.121", "H -1.725 -0.837 -1.747", "H 0.251 -1.765 2.251", "H 0.388 2.270 -1.671", "H 0.454 1.573 -3.059", "H 0.414 2.119 0.390", "H 1.906 1.969 -0.068", "H 4.062 1.168 -0.586", "H 3.049 0.001 -0.471"], "saddle 2": ["N 0.503 -1.198 1.465", "Si 1.003 0.106 0.481", "N 0.360 -0.272 -1.173", "N 2.581 0.666 0.344", "N 2.523 -2.330 -0.749", "O 0.126 2.781 -0.970", "S -0.061 2.884 0.470", "O -1.414 3.263 0.862", "O 0.976 3.628 1.160", "O 0.065 1.367 1.022", "O -2.397 -0.491 -1.153", "O -2.269 -1.866 1.235", "O -3.470 1.988 -0.527", "H 0.512 -1.010 2.471", "H 0.969 -2.090 1.297", "H -0.696 -0.371 -1.197", "H 0.792 -1.150 -1.493", "H 2.874 1.527 0.802", "H 3.364 0.075 0.081", "H 3.154 -2.461 0.046", "H 2.094 -3.243 -0.920", "H 3.124 -2.146 -1.557", "H 0.609 0.461 -1.848", "H -2.784 0.393 -0.947", "H -2.482 -1.009 -0.318", "H -1.300 -1.676 1.324", "H -2.330 -2.830 1.154", "H -2.770 2.485 -0.048", "H -3.657 2.517 -1.317"], "the products' complex": ["N -0.390 -1.424 1.973", "Si -0.068 0.098 0.813", "N 0.306 1.557 -0.431", "N 1.131 0.675 1.875", "N -2.869 2.376 -0.594", "O 2.507 -0.274 -1.155", "S 1.552 -1.361 -1.332", "O 0.302 -1.037 -0.425", "O 1.006 -1.440 -2.688", "O 2.053 -2.651 -0.857", "O -1.676 0.428 0.850", "O -0.830 0.677 -3.013", "O 2.086 -3.009 1.909", "H -1.130 -2.020 1.591", "H 0.450 -2.022 2.081", "H -0.195 1.430 -1.327", "H 0.051 2.477 -0.060", "H 2.135 -2.953 0.929", "H 1.688 1.508 1.708", "H -2.083 1.178 0.302", "H -3.870 2.400 -0.384", "H -0.699 -1.147 2.910", "H 1.371 0.231 2.756", "H -2.514 3.321 -0.430", "H -2.786 2.203 -1.599", "H -0.202 -0.076 -3.045", "H -0.609 1.219 -3.785", "H 1.978 -3.953 2.099", "H 1.302 1.590 -0.670"], "saddle 3": ["N -2.023 0.492 -2.426", "Si -0.783 0.550 -1.301", "N 0.478 -0.552 -1.252", "N 0.126 2.114 -1.579", "N -1.518 1.003 0.308", "O 1.533 2.348 0.759", "S 1.814 1.179 1.644", "O 2.632 1.584 2.795", "O 0.495 0.634 2.120", "O 2.509 0.131 0.842", "O -2.146 -1.668 -0.207", "O -0.336 -2.021 1.832", "O 2.274 -2.584 1.008", "H -1.837 0.655 -3.415", "H -0.075 -1.087 1.999", "H 0.259 -1.546 -1.249", "H 1.303 -0.360 -0.672", "H 0.717 2.082 -2.421", "H -0.482 2.938 -1.674", "H 2.839 -2.932 1.714", "H -2.290 0.365 0.543", "H -2.822 -0.124 -2.291", "H 0.764 2.288 -0.750", "H -0.798 0.915 1.083", "H -2.170 -2.425 -0.810", "H 0.514 -2.418 1.536", "H -1.501 -1.915 0.505", "H 2.418 -1.605 1.020", "H -1.895 1.959 0.338"], "intermediate 2": ["N 0.684 0.446 -2.201", "Si 1.045 -0.580 -0.895", "N 1.413 -2.238 -0.784", "N 1.088 0.283 0.763", "N 2.965 -0.170 -1.114", "O -2.216 3.049 2.896", "S -1.916 1.912 2.007", "O -3.122 1.563 1.195", "O -0.797 2.259 1.079", "O -1.515 0.722 2.820", "O -0.725 -0.937 -0.626", "O -2.645 0.633 -1.233", "O -1.532 -1.685 1.683", "H -0.251 0.560 -2.581", "H -2.390 1.372 -1.806", "H 0.691 -2.951 -0.759", "H 2.345 -2.632 -0.870", "H 0.874 -0.379 1.518", "H 0.357 1.042 0.841", "H -1.539 -0.799 2.148", "H 3.556 -0.577 -0.380", "H 1.385 0.887 -2.788", "H 1.982 0.717 1.017", "H 3.320 -0.541 -2.003", "H -1.024 -1.317 0.279", "H -2.842 1.040 -0.338", "H -1.459 -0.278 -0.917", "H -0.901 -2.234 2.174", "H 3.167 0.836 -1.125"], "saddle 4": ["N -0.559 1.227 -1.629", "Si 0.821 0.272 -1.346", "N 1.797 -0.706 -2.346", "N 1.960 1.837 -1.834", "N 1.491 0.433 0.409", "O -2.083 -0.898 0.642", "S -1.644 -0.764 2.112", "O -0.967 -2.016 2.502", "O -0.718 0.384 2.196", "O -2.865 -0.542 2.898", "O -0.173 -1.109 -0.820", "O 0.836 -3.081 0.677", "O -4.527 1.579 2.219", "H -0.548 2.166 -2.014", "H 0.266 -2.770 1.420", "H 1.560 -1.674 -2.541", "H 2.560 -0.373 -2.926", "H 2.962 1.672 -1.690", "H 1.850 2.072 -2.827", "H -4.080 2.380 2.528", "H 2.077 1.251 0.604", "H -1.500 0.851 -1.564", "H 1.728 2.689 -1.313", "H 0.706 0.453 1.099", "H 0.306 -1.891 -0.429", "H 1.746 -2.922 0.973", "H -1.141 -0.981 -0.117", "H -3.917 0.846 2.462", "H 2.059 -0.388 0.655"], "intermediate 3": ["N 0.026 -1.448 2.716", "Si 0.026 -0.453 1.323", "N -0.784 1.089 1.157", "N -1.559 -1.386 0.642", "N 1.631 0.478 2.005", "O -0.284 -1.254 -2.434", "S -1.422 -0.462 -2.927", "O -2.429 -0.272 -1.875", "O -1.966 -0.962 -4.178", "O -0.868 0.973 -3.288", "O 0.936 -0.897 -0.013", "O 0.150 2.176 -1.284", "O 2.642 0.941 -1.169", "H -0.660 -2.175 2.894", "H 2.145 0.187 -0.773", "H -0.512 1.840 1.791", "H -1.801 1.094 1.082", "H -1.920 -0.990 -0.245", "H -2.337 -1.361 1.309", "H 1.924 1.244 1.391", "H 1.501 0.883 2.938", "H 0.698 -1.373 3.474", "H -1.368 -2.377 0.461", "H 2.434 -0.157 2.071", "H 0.460 -1.095 -0.852", "H -0.218 1.808 -0.432", "H -0.473 1.454 -2.457", "H 2.939 0.623 -2.035", "H 1.088 1.870 -1.292"], "saddle 5": ["N 1.404 -0.823 0.517", "Si 0.873 -0.565 -1.168", "N 1.658 -1.009 -2.607", "N -0.970 -0.178 -1.236", "N 0.228 -2.518 -1.045", "O -2.162 -0.326 3.684", "S -1.313 0.057 2.568", "O -0.396 -1.170 2.281", "O -0.433 1.197 2.874", "O -2.082 0.305 1.327", "O 1.292 1.071 -1.265", "O 0.568 2.720 0.827", "O -2.176 2.870 0.104", "H 1.910 -1.698 0.673", "H 2.010 -0.072 0.854", "H 1.202 3.368 1.166", "H 2.198 -0.329 -3.133", "H -1.113 0.712 -1.726", "H -1.384 -0.042 -0.286", "H -0.395 -2.690 -0.249", "H 1.064 1.657 -0.508", "H 0.374 -0.971 1.496", "H -1.557 -0.873 -1.710", "H 1.014 -3.168 -0.936", "H 0.278 2.189 1.607", "H -1.224 3.051 0.236", "H -2.283 2.004 0.548", "H -0.279 -2.830 -1.881", "H 1.696 -1.939 -3.011"], "intermediate 4": ["N 0.231 -1.170 0.251", "Si -0.024 0.348 1.301", "N -0.476 0.155 2.920", "N -1.889 0.354 0.728", "N 1.868 0.259 1.757", "O -1.718 0.073 -2.160", "S -0.477 0.717 -2.693", "O -0.544 0.850 -4.153", "O 0.694 -0.136 -2.300", "O -0.333 2.053 -2.044", "O 0.278 1.761 0.522", "O 3.035 0.480 -0.954", "O -2.058 -2.419 -1.080", "H 0.952 -1.807 0.604", "H -0.615 -1.747 0.084", "H -1.438 0.142 3.246", "H 0.187 0.099 3.689", "H -2.441 -0.439 1.074", "H -2.361 1.203 1.056", "H 2.231 0.382 -1.514", "H 2.168 -0.577 2.269", "H 0.524 -0.877 -0.716", "H -1.977 0.345 -0.307", "H 2.430 0.320 0.886", "H -0.028 1.926 -0.413", "H 2.140 1.066 2.329", "H 3.340 1.386 -1.112", "H -1.945 -1.603 -1.623", "H -1.753 -3.144 -1.645"], "saddle 6": ["N 1.994 -0.756 0.354", "Si 0.669 -0.596 -1.034", "N 1.427 -0.962 -2.507", "N -1.208 -0.407 -1.363", "N 0.245 -2.437 -0.594", "O -2.367 -0.787 3.019", "S -1.566 0.042 2.105", "O -0.477 -0.768 1.483", "O -0.961 1.190 2.839", "O -2.426 0.569 0.994", "O 0.793 1.062 -0.970", "O 0.723 2.566 1.270", "O -1.907 3.133 0.067", "H 2.538 -1.626 0.361", "H 2.668 0.012 0.284", "H 1.551 2.785 1.721", "H 1.785 -0.232 -3.116", "H -1.324 0.316 -2.080", "H -1.717 -0.057 -0.519", "H -0.260 -2.453 0.303", "H 0.814 1.572 -0.123", "H 1.522 -0.675 1.266", "H -1.715 -1.232 -1.698", "H 1.067 -3.044 -0.494", "H 0.167 2.071 1.930", "H -0.981 3.253 0.343", "H -2.123 2.232 0.402", "H -0.353 -2.895 -1.291", "H 1.422 -1.875 -2.951"], "intermediate 5": ["N 0.504 2.040 1.119", "Si 0.633 0.208 0.423", "N 0.825 -1.525 -0.465", "N -0.332 -0.507 1.766", "N -1.032 0.527 -0.545", "O 2.440 1.846 -3.034", "S 1.562 2.133 -1.905", "O 1.506 0.821 -1.076", "O 2.095 3.181 -1.020", "O 0.180 2.434 -2.318", "O 2.134 -0.018 1.227", "O -1.801 -2.745 1.202", "O -2.004 -2.140 -1.431", "H -0.431 2.459 1.120", "H 0.815 2.030 2.094", "H 0.940 -2.266 0.233", "H 1.663 -1.536 -1.051", "H -1.082 0.092 2.117", "H -1.256 -1.922 1.440", "H -2.903 -2.106 -1.787", "H -0.894 1.204 -1.311", "H 1.122 2.693 0.614", "H 0.245 -0.738 2.576", "H -1.768 0.906 0.059", "H 2.903 0.213 0.689", "H -1.430 -0.334 -0.957", "H -2.584 -2.708 1.771", "H -2.093 -2.430 -0.486", "H 0.042 -1.812 -1.064"], "saddle 7": ["N 0.493 -1.823 -1.667", "Si 0.271 -0.060 -0.877", "N -0.831 0.470 -2.127", "N -0.905 -0.890 0.355", "N 1.736 -1.173 1.291", "O 2.231 2.520 0.080", "S 0.973 2.442 0.836", "O 0.062 1.406 0.104", "O 0.223 3.689 0.831", "O 1.191 1.915 2.192", "O 1.875 0.184 -1.242", "O -3.382 -0.268 -1.260", "O -0.769 0.187 3.057", "H 1.052 -2.431 -1.057", "H -0.380 -2.323 -1.869", "H -0.887 1.482 -2.235", "H -2.534 0.063 -1.668", "H -0.735 -1.889 0.504", "H -1.877 -0.795 0.015", "H -1.556 0.696 3.301", "H 2.638 -1.481 0.926", "H 1.008 -1.757 -2.551", "H -0.873 -0.457 1.299", "H 1.907 -0.307 1.808", "H 2.244 1.016 -0.876", "H 1.443 -1.869 1.981", "H -3.830 0.528 -0.937", "H -0.086 0.864 2.841", "H -0.703 0.061 -3.053"], "intermediate 6": ["N 1.404 0.930 1.013", "Si -0.066 -0.305 1.260", "N -0.423 0.358 2.788", "N -1.640 -1.477 1.397", "N 0.920 -1.656 0.836", "O -2.986 1.246 0.374", "S -1.752 1.587 -0.328", "O -1.061 2.740 0.240", "O -1.923 1.675 -1.781", "O -0.783 0.351 -0.159", "O 0.389 -2.228 -1.991", "O 2.416 0.727 -1.690", "O 0.093 0.356 -3.141", "H 1.068 1.896 1.083", "H 2.158 0.824 1.699", "H -1.178 0.041 3.388", "H 0.125 1.092 3.226", "H -1.744 -2.073 0.570", "H -2.498 -0.916 1.452", "H 1.934 -1.566 0.866", "H 0.656 -2.588 1.150", "H 1.825 0.844 0.066", "H -1.634 -2.099 2.212", "H 0.257 -1.361 -2.428", "H 0.585 -2.001 -1.053", "H 2.842 1.550 -1.970", "H 1.611 0.651 -2.255", "H 0.059 0.548 -4.090", "H -0.653 0.854 -2.734"]}, "run_times": ["search by a learned potential (OrbMol-v2) plus a model of solvation (29 atoms): 576 s on 32 vCPUs (AMD EPYC).", "convergence of saddles, with the descents to their ends, by B3LYP-D4 in C-PCM water, in PySCF, 22 runs (29 atoms): 79 to 1,903 s each on 8 vCPUs (AMD EPYC, Intel Xeon).", "relaxation of the lowest candidates by B3LYP-D4 in C-PCM water, in PySCF, 9 runs (16 to 29 atoms): 144 to 754 s each on 8 vCPUs (AMD EPYC, Intel Xeon).", "vibrations by B3LYP-D4 in C-PCM water, in PySCF, 15 runs (29 atoms): 505 to 1,106 s each on 32 vCPUs (AMD EPYC, Intel Xeon).", "def2-TZVPD single points in PySCF, in four functionals in SMD water, and in ωB97M-V also in C-PCM and a vacuum, 17 runs (29 atoms): 570 to 881 s each on 8 vCPUs (AMD EPYC, Intel Xeon).", "search by a learned potential (OrbMol-v2) plus a model of solvation, 3 runs (13 to 16 atoms): 140 to 403 s each on 16 vCPUs (AMD EPYC).", "relaxation of the lowest candidates by B3LYP-D4 in C-PCM water, in PySCF, 4 runs (4 to 16 atoms): 19 to 214 s each on 4 vCPUs (AMD EPYC, Intel Xeon).", "vibrations by B3LYP-D4 in C-PCM water, in PySCF, 3 runs (4 to 13 atoms): 12 to 189 s each on 4 vCPUs (AMD EPYC).", "vibrations by B3LYP-D4 in C-PCM water, in PySCF, 2 runs (16 atoms): 163 to 191 s each on 16 vCPUs (AMD EPYC, Intel Xeon).", "search by a learned potential (OrbMol-v2) plus a model of solvation, 2 runs (4 to 7 atoms): 14 to 141 s each on 4 vCPUs (AMD EPYC).", "def2-TZVPD single points in PySCF, in four functionals in SMD water, and in ωB97M-V also in C-PCM and a vacuum, 5 runs (4 to 16 atoms): 14 to 308 s each on 4 vCPUs (AMD EPYC)."]}